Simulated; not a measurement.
{"formula": "C6H6AgClO4", "space_group": "Cmcm", "property": "dielectric response", "method": {"name": "r²SCAN perturbation theory for the field, and r²SCAN+rVV10 finite displacements for the vibrations, at 0 K", "program": "dft", "known_error": "In our tests against measurements, in r²SCAN, electronic permittivities under 5, in transition metals' compounds, were typically 10% off (4 crystals), and static ones under 20 were 4% off (85, mostly measured at room temperature), but no tested crystal was molecular or hydrogen-bonded."}, "notes": ["Harmonic stretches of bonds to H lie several per cent above the real ones.", "Any group that turns in the real crystal, and would add to the static permittivity, is held here in one orientation.", "The indices and the reflectance, at normal incidence, hold well below the gap and above the vibrations, and the polarisability is by Clausius and Mossotti's relation. A single permittivity is a mean over directions, and the single index and the reflectance follow from the mean electronic permittivity. The principal indices are listed lowest first, and the birefringence is their spread.", "Tensors have x along a and y in the plane of a and b, and a Born tensor is that of the atom at its site's listed position, with a row for each direction of the field. An element's sites are numbered in the structure's order.", "The listed frequencies are harmonic, at Γ and transverse, with each degenerate set given once. Stability away from Γ wasn't calculated.", "The remaining notes are on the crystal's structure and ground state.", "r²SCAN+rVV10 puts Cu's and Ag's filled d levels too high, so such a compound's gap is typically 0.6 to 1.1 eV too narrow, and can close."], "structure": {"cell": {"a": 7.779, "b": 7.714, "c": 11.773}, "sites": [["Ag", "4c", 0, 0.0291, 0.25], ["H", "8e", 0.319, 0, 0], ["H", "16h", 0.1602, 0.2139, 0.6164], ["C", "8e", 0.1798, 0, 0], ["C", "16h", 0.0904, 0.1169, 0.5682], ["O", "8f", 0, 0.3329, 0.15], ["O", "8g", 0.1515, 0.5533, 0.25], ["Cl", "4c", 0, 0.4439, 0.25]], "relaxed_in": "r²SCAN+rVV10", "starting_structure": "a measured one from the Crystallography Open Database"}, "values": {"static_permittivity": 5.4, "electronic_permittivity": 3.1, "ionic_permittivity": 2.29, "refractive_index": 1.76, "principal_refractive_indices": [1.665, 1.755, 1.859], "birefringence": 0.195, "reflectance_below_the_gap": 0.076, "electronic_polarisability_Å3_per_formula_unit": 17.4, "static_permittivity_tensor": [[7.08, 0, 0], [0, 4.25, 0], [0, 0, 4.85]], "electronic_permittivity_tensor": [[3.08, 0, 0], [0, 2.77, 0], [0, 0, 3.46]], "born_charges_e": [{"site": "Ag", "mean": 1.16, "tensor": [[1.19, 0, 0], [0, 1.18, 0], [0, 0, 1.11]]}, {"site": "H1", "mean": 0.12, "tensor": [[0, 0, 0], [0, 0.18, 0.03], [0, -0.04, 0.19]]}, {"site": "H2", "mean": 0.16, "tensor": [[0.13, -0.04, -0.04], [-0.03, 0.17, -0.01], [-0.01, -0.08, 0.17]]}, {"site": "C1", "mean": -0.07, "tensor": [[0.11, 0, 0], [0, -0.31, 0.04], [0, -0.18, -0.01]]}, {"site": "C2", "mean": -0.09, "tensor": [[-0.07, 0.12, 0], [-0.05, 0.02, 0.09], [-0.08, 0.04, -0.23]]}, {"site": "O1", "mean": -1.24, "tensor": [[-0.81, 0, 0], [0, -1.47, -0.57], [0, -0.58, -1.44]]}, {"site": "O2", "mean": -1.36, "tensor": [[-1.96, -0.65, 0], [-0.72, -1.34, 0], [0, 0, -0.79]]}, {"site": "Cl", "mean": 3.68, "tensor": [[3.87, 0, 0], [0, 3.93, 0], [0, 0, 3.23]]}], "infrared_active_frequencies_cm-1": [43, 47, 72, 94, 109, 115, 116, 132, 164, 177, 436, 449, 451, 472, 602, 604, 622, 737, 752, 932, 1002, 1024, 1028, 1031, 1035, 1040, 1051, 1064, 1082, 1098, 1167, 1174, 1360, 1365, 1483, 1485, 1495, 3170, 3181, 3181, 3198], "permittivity_that_each_adds": [1.0, 0.0, 0.26, 0.2, 0.15, 0.11, 0.09, 0.18, 0.0, 0.0, 0.0, 0.0, 0.0, 0.0, 0.01, 0.01, 0.02, 0.03, 0.01, 0.0, 0.01, 0.0, 0.0, 0.0, 0.01, 0.0, 0.01, 0.04, 0.07, 0.06, 0.0, 0.0, 0.0, 0.0, 0.0, 0.0, 0.0, 0.0, 0.0, 0.0, 0.0], "other_optical_frequencies_cm-1": [32, 45, 51, 74, 75, 77, 78, 85, 102, 106, 111, 113, 121, 169, 176, 231, 235, 433, 438, 438, 472, 601, 605, 610, 614, 614, 615, 622, 718, 718, 912, 913, 922, 929, 931, 996, 998, 1003, 1028, 1033, 1037, 1052, 1084, 1090, 1091, 1182, 1183, 1185, 1188, 1363, 1364, 1494, 1590, 1591, 1608, 1608, 3170, 3173, 3174, 3179, 3180, 3198, 3200, 3200], "highest_polar_longitudinal_frequency_cm-1": 3198}, "ground_state": {"method": "r²SCAN+rVV10", "program": "dft", "energy_above_hull_meV_per_atom": 669, "magnetic_order": "none"}, "notes_on_the_results": {"notes": ["Of the 2.29 that the ions add to the mean permittivity, 1.00 comes from the vibration at 43 cm⁻¹ (kinetic energy 60% Ag, 18% C and 15% O), 0.26 from that at 72 cm⁻¹ (37% Ag, 31% O and 23% C) and 0.20 from that at 94 cm⁻¹ (56% Ag and 28% C). The polar vibrations' mean frequency, weighted by what each adds and taken over inverse squares, is 59 cm⁻¹.", "The lowest optical vibration's kinetic energy is 96% Ag, and the highest one's 91% H.", "The structure's symmetry forbids piezoelectricity."]}, "run_times": {"this_property": ["r²SCAN+rVV10 finite-difference Γ-point phonons with their ground state (36 atoms, 36 k-points): 2.3 min on 16 vCPUs (AMD EPYC).", "r²SCAN DFPT permittivity and Born charges with their ground state (36 atoms, 36 k-points, further k-points of its own for the field's response): 18 s on 16 vCPUs (AMD EPYC).", "Together these used 42 vCPU-minutes."]}}